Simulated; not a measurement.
{"formula": "YCm3(PO4)4", "space_group": "Cm", "property": "band gap", "method": {"name": "HSE06, without phonons or spin–orbit coupling, but for the values that name the coupling", "program": "dft", "known_error": "We have no test on such magnets, and in our tests on four magnetic dioxides of actinides HSE06 missed the measured gap by 0.3 eV on average."}, "notes": ["Whether the gap is direct is left open, since the calculated cell is nearly 2 copies of a smaller one, whose bands it folds together.", "That is with the moments along c, and is only an estimate, since a magnet's band edges may be other states in the two methods.", "The remaining notes are on the crystal's structure and ground state.", "Nearly all the compounds of Cm from which the hull is built are copies of like elements' compounds, so a missing competing phase is likelier than usual.", "r²SCAN can choose the wrong magnetic order, or give one to a crystal that really has none."], "caution": "The crystal's structure or ground state is in some doubt; see the notes after the results.", "values": {"band_gap_eV": 7.02, "gap_type": null, "least_direct_gap_eV": null, "band_gap_with_spin_orbit_eV": 6.11}, "structure": {"cell": {"a": 9.352, "b": 7.038, "c": 9.352, "beta": 97.6}, "sites": [["Y", "2a", 0, 0, 0.0004], ["Cm", "2a", 0.1256, 0, 0.6262], ["Cm", "2a", 0.5001, 0, 0.4998], ["Cm", "2a", 0.6244, 0, 0.1237], ["P", "2a", 0.2465, 0, 0.2473], ["P", "2a", 0.3735, 0, 0.8778], ["P", "2a", 0.7535, 0, 0.7527], ["P", "2a", 0.8764, 0, 0.3721], ["O", "2a", 0.2098, 0, 0.8878], ["O", "2a", 0.2384, 0, 0.411], ["O", "2a", 0.3835, 0, 0.7142], ["O", "2a", 0.4099, 0, 0.2387], ["O", "2a", 0.713, 0, 0.3821], ["O", "2a", 0.7464, 0, 0.9165], ["O", "2a", 0.8864, 0, 0.2087], ["O", "2a", 0.9176, 0, 0.7463], ["O", "4b", 0.1677, 0.1706, 0.1689], ["O", "4b", 0.1763, 0.3281, 0.675], ["O", "4b", 0.4508, 0.1743, 0.9532], ["O", "4b", 0.4525, 0.3274, 0.4503]], "relaxed_in": "r²SCAN", "starting_structure": "a guess, made by putting other elements into another crystal's structure, with its cell estimated from like compounds, by learned potentials and a fit to DFT's volumes"}, "ground_state": {"method": "r²SCAN", "program": "dft", "energy_above_hull_meV_per_atom": 11, "band_gap_eV": 4.59, "band_gap_with_spin_orbit_eV": 3.68, "magnetic_order": "ferrimagnetic", "kind_of_order_is_decided_in_this_method": false}, "notes_on_the_results": {"notes": ["The gap with spin–orbit coupling is HSE06's, less the 0.91 eV that the coupling takes from the gap in r²SCAN on this structure.", "The remaining notes are on the crystal's structure and ground state.", "The magnetic order is undecided, since the lowest states are too close to rank with confidence."]}, "run_times": {"this_property": ["HSE06 single point with band energies (24 atoms, 18 k-points, bands at 5 k-points, spin-polarised): 8.7 min on 16 vCPUs (Intel Xeon)."]}}